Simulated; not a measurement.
{"formula": "NdTe2", "space_group": "P4/nmm", "property": "Seebeck coefficient against doping and temperature", "of": {"carriers": "electrons"}, "method": {"name": "Boltzmann equation at a constant relaxation time, on r²SCAN's bands with spin–orbit coupling and without rVV10", "program": "VASP 6.6.1 and BoltzTraP2 26.3.1", "known_error": "In our tests on six undoped semimetals at 300 K, it had the wrong sign in four, and missed the measured coefficients by 9 to 177 μV/K. In later tests with our DFT code on ScAs and WSi₂, whose bands overlap by over 1 eV, it had the right signs, and missed their small coefficients by up to 7 μV/K. Our only test on a doped crystal whose bands overlap by over 0.1 eV in r²SCAN was Cu₃SbSe₄, which is really a semiconductor, and there it missed measured coefficients by up to 340 μV/K."}, "notes": ["The bands are VASP's, with its own PAW files, since our DFT code can't give spin–orbit coupling with the PAW files that we made to hold 4f in the core. So their gap without the coupling can differ from the ground state's.", "Each mass is that of one parabolic band with as many electrons and the same conductivity or Seebeck coefficient. Those are of the electrons alone, and count the undoped crystal's own among them. The Seebeck mass is null where no such band was found.", "While one sign of carrier conducts, the coefficient depends on how the relaxation time changes with energy, and not on its length. The second set of values has scattering in proportion to the density of states, which in doped crystals missed measurements by more, nearly always falling short, and sometimes had the wrong sign. Among undoped semimetals it had the measured sign in CoSi, NbP, NbAs, TaAs and ScAs, but on r²SCAN's bands not in Fe₂VAl.", "Doping only moves the Fermi level in the static crystal's bands, which is crude at 10²¹ per cm³. Phonon drag and polarons are left out, and whether the crystal can be so doped or so heated isn't calculated.", "The remaining notes are on the crystal's structure and ground state.", "Nd is calculated as trivalent, with its 4f electrons held in the core, so their moment and levels are left out. Its PAW file is pslibrary's, regenerated with an added f projector that was set by agreement with VASP.", "The ground state's values with spin–orbit coupling are our DFT code's without it, plus the changes that VASP finds in r²SCAN, since our DFT code can't add it with our PAW files that hold 4f electrons in the core."], "caution": "Some of these results are doubtful; see the notes after them.", "structure": {"origin_choice": 2, "cell": {"a": 4.498, "c": 9.087}, "sites": [["Nd", "2c", 0.25, 0.25, 0.2711], ["Te", "2a", 0.75, 0.25, 0], ["Te", "2c", 0.25, 0.25, 0.6305]], "relaxed_in": "r²SCAN+rVV10", "starting_structure": "a calculated one from the Materials Project"}, "values": {"net_doping_per_cm3": [1e+18, 1e+19, 1e+20, 1e+21], "seebeck_coefficient_microvolt_per_K": {"300 K": [1, 1, 1, -1], "600 K": [1, 1, 2, 0], "900 K": [1, 1, 1, 1]}, "seebeck_coefficient_with_scattering_by_density_of_states_microvolt_per_K": {"300 K": [9, 9, 10, 2], "600 K": [14, 14, 14, 8], "900 K": [15, 16, 16, 13]}, "seebeck_coefficient_by_axis_microvolt_per_K": {"a": {"300 K": [1, 1, 1, 0], "600 K": [2, 2, 2, 1], "900 K": [1, 1, 1, 1]}, "c": {"300 K": [-18, -18, -18, -30], "600 K": [-38, -39, -40, -44], "900 K": [-51, -51, -53, -52]}}, "conductivity_over_relaxation_time_1e18_per_ohm_m_s": {"300 K": [430, 430, 430, 420], "600 K": [430, 430, 430, 420], "900 K": [430, 430, 430, 420]}, "conductivity_over_relaxation_time_by_axis_1e18_per_ohm_m_s": {"a": {"300 K": [650, 650, 640, 620], "600 K": [640, 640, 640, 630], "900 K": [640, 640, 640, 630]}, "c": {"300 K": [5.2, 5.2, 5.4, 8.2], "600 K": [5.3, 5.3, 5.5, 8.5], "900 K": [5.6, 5.6, 5.8, 8.5]}}, "undoped_seebeck_coefficient_microvolt_per_K": {"300 K": 0, "600 K": 1, "900 K": 1}, "undoped_seebeck_coefficient_with_scattering_by_density_of_states_microvolt_per_K": {"300 K": 9, "600 K": 14, "900 K": 15}, "undoped_seebeck_coefficient_by_axis_microvolt_per_K": {"a": {"300 K": 1, "600 K": 2, "900 K": 1}, "c": {"300 K": -18, "600 K": -38, "900 K": -51}}, "undoped_conductivity_over_relaxation_time_1e18_per_ohm_m_s": {"300 K": 430, "600 K": 430, "900 K": 430}, "undoped_conductivity_over_relaxation_time_by_axis_1e18_per_ohm_m_s": {"a": {"300 K": 650, "600 K": 640, "900 K": 640}, "c": {"300 K": 5.2, "600 K": 5.3, "900 K": 5.6}}, "undoped_carriers_of_each_sign_per_cm3": {"300 K": 2.7e+21, "600 K": 2.7e+21, "900 K": 2.7e+21}, "fermi_level_above_the_conduction_band_bottom_eV": {"300 K": [1.98, 1.98, 2.0, 2.14], "600 K": [1.98, 1.98, 2.0, 2.14], "900 K": [1.97, 1.98, 1.99, 2.13]}, "conductivity_mass_in_electron_masses": {"300 K": [0.34, 0.34, 0.34, 0.36], "600 K": [0.34, 0.34, 0.34, 0.36], "900 K": [0.34, 0.34, 0.34, 0.37]}, "seebeck_mass_in_electron_masses": {"300 K": [null, null, null, 0.51], "600 K": [0.3, 0.3, 0.31, 0.41], "900 K": [0.32, 0.32, 0.32, 0.35]}, "highest_power_factor_over_relaxation_time_1e10_W_per_m_K2_s": {"300 K": 0.013}, "doping_at_that_power_factor_per_cm3": {"300 K": 1e+21}, "seebeck_coefficient_at_that_power_factor_microvolt_per_K": {"300 K": -1}, "overlap_of_these_bands_eV": 4.12}, "ground_state": {"method": "r²SCAN+rVV10", "program": "our DFT code", "energy_above_hull_meV_per_atom": 12, "magnetic_order_without_4f_moments": "none"}, "notes_on_the_results": {"notes": ["The undoped crystal's own electrons and holes change the coefficient by 10 μV/K or more up to 10²⁰ per cm³ at 300 K, up to 10²¹ at 600 K and up to 10²¹ at 900 K, and the second set's often at heavier doping and lower temperature too. Those values, of which some even have their sign reversed, hang on the overlap, and on giving electrons and holes the same relaxation time. r²SCAN can close a real gap.", "The bands have an overlap of 4.12 eV, against an overlap of 4.24 eV without spin–orbit coupling. A narrow gap or an overlap can change much with the method, and these results with it. The 4f electrons of Nd are held in the core. That leaves out their moments, which would scatter the carriers, and their levels, which may lie in the gap and trap them.", "Within 0.3 eV of their bottom, the conduction bands have minima at X (2 valleys). Valleys with a barrier of under 15 meV between them count as one.", "BoltzTraP2 interpolated the bands from 666 k-points that symmetry leaves distinct, and misses further points in and around the overlap by about 12 meV.", "If the real crystal has a gap, even HSE06 may leave it too narrow or closed, since the structure was relaxed without one, which can move the bonds that set it.", "The undoped values hang on the overlap, and the coefficient above all on the assumption that electrons and holes have the same relaxation time.", "The values without an axis are for grains of all orientations side by side. It can conduct under 5% as well along c as it does at best, so the coefficient there is of little use, and a few carriers of the other sign can set it.", "The highest power factor is sought among the dopings of 10¹⁷ to 10²¹ per cm³ that give the coefficient the carriers' own sign, and leave the Fermi level within 0.5 eV of the overlap. At 300 K it is still rising at one of those limits. At 600 and 900 K there is no such doping. At 300 K its coefficient is under 100 μV/K in size, so the carriers' own conduction of heat would leave a poor thermoelectric."]}, "run_times": {"this_property": ["VASP, r²SCAN single point, 2 runs (6 atoms): 30 s (32 k-points, light settings) and 89 s (294 k-points) on 4 vCPUs (AMD EPYC).", "VASP, r²SCAN single point with band energies (6 atoms, 216 k-points, bands at 72 k-points): 3.3 min on 4 vCPUs (AMD EPYC).", "VASP, r²SCAN+SOC single point with band energies, 4 runs (6 atoms, 294 k-points): from 8.6 min (bands at 30 k-points) to 23 min (bands at 247 k-points) on 16 vCPUs (AMD EPYC), summing to 69 min.", "BoltzTraP2, band interpolation and Boltzmann transport (6 atoms, 15 bands, 666 irreducible k-points): 19 s on 4 vCPUs (AMD EPYC).", "BoltzTraP2, band interpolation and search for valleys (6 atoms, 15 bands, 666 irreducible k-points): 12 s on 4 vCPUs (AMD EPYC).", "Together these used 19 vCPU-hours."]}}